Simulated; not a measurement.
{"series": "Nb on Y's site in different crystals", "what_changes": "the host, in order of its band gap", "about": "These values are gathered from the members' own records, and the series may have further members that aren't given here. A pair of members is compared in the methods that have both. The methods disagree on it if two put it in opposite orders, each by more than any stated margin, and it's otherwise too close to tell if one is within that margin. Signs are counted likewise. A percentage is null where the mean size is within the margin. Agreement between methods doesn't show that they're right.", "quantities": [{"quantity": "the donor level, at which it stops being positive, in eV below the conduction-band bottom", "methods_and_checks": ["Each member is one guest atom in a supercell at one k-point, corrected for the cell's size, and usually by a larger cell in r²SCAN, which in narrow gaps has four. With VASP its structures were searched for in PBEsol and relaxed in r²SCAN, with rVV10 where that is named. The hybrids HSE06 and DD-RSH-CAM, in our DFT code, start mainly from those and from each other's, and r²SCAN's levels are set against HSE06's band edges, so the three aren't independent. Spin–orbit coupling is left out. Where an element has several sites, members may be on different ones. A value that isn't settled is left out, and the members' own records have further doubts. On 104 measured levels r²SCAN was 14% of the gap off on average, which passed our mark. It missed on 3d metals on a site and in Ge. On 105 measured levels HSE06 was 13% of the gap off on average, which passed our mark. It missed on 3d metals on a site, on interstitials and in Ge. On 98 measured levels DD-RSH-CAM was 16% of the gap off on average, which passed our mark. It missed on 3d metals on a site, on interstitials, in Ge, on single acceptors, on interstitial hydrogen and on 3d metals. The tests of the method as it's run here weren't blind: the calculation, and our rules for which values count, were refined after results on those cases had been seen, though nothing was fitted to them. In earlier blind tests against measurement, all three passed our mark on hydrogen and missed it on single donors, and r²SCAN passed it on 3d metals and missed it on single acceptors. A level in the gap is never negative, so the tally of signs says nothing here."], "members": [{"member": "YAl3N4 (Cm)", "r²SCAN": 0.52, "HSE06": 0.6, "DD-RSH-CAM": 0.67}, {"member": "Y2O3 (Ia-3)", "r²SCAN": 1.13, "HSE06": 1.18, "DD-RSH-CAM": 1.66}, {"member": "Y3Al5O12 (Ia-3d)", "r²SCAN": 2.01, "HSE06": 2.12, "DD-RSH-CAM": 2.96}, {"member": "YOF (R-3m)", "r²SCAN": 2.38, "HSE06": 2.34, "DD-RSH-CAM": 3.16}], "agreement": {"margin": 0.05, "all methods": {"on_each_member's_sign": {"agree": 4, "disagree": 0}, "on_each_pair's_order": {"agree": 6, "disagree": 0}}, "HSE06 against r²SCAN": {"on_each_member's_sign": {"agree": 4, "disagree": 0}, "on_each_pair's_order": {"agree": 6, "disagree": 0}, "mean_difference": 0.05, "mean_absolute_difference_as_percent_of_the_mean_size": 4.6, "mean_absolute_difference_in_changes_between_members_as_percent_of_their_mean_size": 7.4}, "DD-RSH-CAM against r²SCAN": {"on_each_member's_sign": {"agree": 4, "disagree": 0}, "on_each_pair's_order": {"agree": 6, "disagree": 0}, "mean_difference": 0.603, "mean_absolute_difference_as_percent_of_the_mean_size": 39.9, "mean_absolute_difference_in_changes_between_members_as_percent_of_their_mean_size": 41.0}}}, {"quantity": "the acceptor level, at which it turns negative, in eV above the valence-band top", "methods_and_checks": ["Each member is one guest atom in a supercell at one k-point, corrected for the cell's size, and usually by a larger cell in r²SCAN, which in narrow gaps has four. With VASP its structures were searched for in PBEsol and relaxed in r²SCAN, with rVV10 where that is named. The hybrids HSE06 and DD-RSH-CAM, in our DFT code, start mainly from those and from each other's, and r²SCAN's levels are set against HSE06's band edges, so the three aren't independent. Spin–orbit coupling is left out. Where an element has several sites, members may be on different ones. A value that isn't settled is left out, and the members' own records have further doubts. On 104 measured levels r²SCAN was 14% of the gap off on average, which passed our mark. It missed on 3d metals on a site and in Ge. On 105 measured levels HSE06 was 13% of the gap off on average, which passed our mark. It missed on 3d metals on a site, on interstitials and in Ge. On 98 measured levels DD-RSH-CAM was 16% of the gap off on average, which passed our mark. It missed on 3d metals on a site, on interstitials, in Ge, on single acceptors, on interstitial hydrogen and on 3d metals. The tests of the method as it's run here weren't blind: the calculation, and our rules for which values count, were refined after results on those cases had been seen, though nothing was fitted to them. In earlier blind tests against measurement, all three passed our mark on hydrogen and missed it on single donors, and r²SCAN passed it on 3d metals and missed it on single acceptors. A level in the gap is never negative, so the tally of signs says nothing here."], "members": [{"member": "YAl3N4 (Cm)", "note": "None was found in each method."}, {"member": "Y2O3 (Ia-3)", "r²SCAN": 5.01, "HSE06": 5.05, "DD-RSH-CAM": 6.05}, {"member": "Y3Al5O12 (Ia-3d)", "r²SCAN": 5.94, "HSE06": 5.94, "DD-RSH-CAM": 7.25}, {"member": "YOF (R-3m)", "note": "It is (0/−2) in each method.", "r²SCAN": 6.12, "HSE06": 6.08, "DD-RSH-CAM": 7.35}], "agreement": {"margin": 0.05, "all methods": {"on_each_member's_sign": {"agree": 3, "disagree": 0}, "on_each_pair's_order": {"agree": 3, "disagree": 0}}, "HSE06 against r²SCAN": {"on_each_member's_sign": {"agree": 3, "disagree": 0}, "on_each_pair's_order": {"agree": 3, "disagree": 0}, "mean_difference": 0.0, "mean_absolute_difference_as_percent_of_the_mean_size": 0.5, "mean_absolute_difference_in_changes_between_members_as_percent_of_their_mean_size": 7.2}, "DD-RSH-CAM against r²SCAN": {"on_each_member's_sign": {"agree": 3, "disagree": 0}, "on_each_pair's_order": {"agree": 3, "disagree": 0}, "mean_difference": 1.19, "mean_absolute_difference_as_percent_of_the_mean_size": 21.0, "mean_absolute_difference_in_changes_between_members_as_percent_of_their_mean_size": 24.3}}}, {"quantity": "formation energy from the elements at 0 K, with the Fermi level in mid-gap, in eV", "methods_and_checks": ["The guest comes from its element at 0 K, and any atom that it replaces returns to its own, so no compound limits their chemical potentials. The Fermi level is in the middle of HSE06's gap, and each method has its own lowest charge there. The elements have r²SCAN's structures and magnetic orders in each method, but for weak moments and moves worth under 0.05 eV, and any change that r²SCAN found in a larger supercell is added in each. Unless it's noted otherwise, the r²SCAN and rev-vdW-DF2 values are VASP's, shifted by our DFT code's difference from it on single points in r²SCAN. The HSE06 value comes from the same code and supercells as its levels, with no dispersion forces. The rev-vdW-DF2 value comes from single points in VASP on r²SCAN's structures and spins, at each charge within 0.5 eV of the lowest in r²SCAN. HSE06's and rev-vdW-DF2's formation energies haven't been checked against measurements."], "members": [{"member": "YAl3N4 (Cm)", "note": "HSE06's value rests on elemental Nb and Y, and a hybrid is poorly suited to a metal with partly filled d bands.", "r²SCAN": -0.24, "HSE06": -0.13, "rev-vdW-DF2": 0.01}, {"member": "Y2O3 (Ia-3)", "note": "HSE06's value rests on elemental Nb and Y, and a hybrid is poorly suited to a metal with partly filled d bands.", "r²SCAN": 1.9, "HSE06": 1.91, "rev-vdW-DF2": 2.09}, {"member": "Y3Al5O12 (Ia-3d)", "note": "HSE06's value rests on elemental Nb and Y, and a hybrid is poorly suited to a metal with partly filled d bands.", "r²SCAN": 3.64, "HSE06": 3.62, "rev-vdW-DF2": 3.7}, {"member": "YOF (R-3m)", "note": "HSE06's value rests on elemental Nb and Y, and a hybrid is poorly suited to a metal with partly filled d bands.", "r²SCAN": 3.6, "HSE06": 3.5, "rev-vdW-DF2": 3.81}], "agreement": {"margin": 0.1, "all methods": {"on_each_member's_sign": {"agree": 3, "disagree": 0, "too_close_to_tell": 1}, "on_each_pair's_order": {"agree": 5, "disagree": 1}}, "HSE06 against r²SCAN": {"on_each_member's_sign": {"agree": 4, "disagree": 0}, "on_each_pair's_order": {"agree": 5, "disagree": 0, "too_close_to_tell": 1}, "mean_difference": 0.0, "mean_absolute_difference_as_percent_of_the_mean_size": 2.6, "mean_absolute_difference_in_changes_between_members_as_percent_of_their_mean_size": 4.9}, "rev-vdW-DF2 against r²SCAN": {"on_each_member's_sign": {"agree": 3, "disagree": 0, "too_close_to_tell": 1}, "on_each_pair's_order": {"agree": 5, "disagree": 0, "too_close_to_tell": 1}, "mean_difference": 0.177, "mean_absolute_difference_as_percent_of_the_mean_size": 7.6, "mean_absolute_difference_in_changes_between_members_as_percent_of_their_mean_size": 4.4}}}]}